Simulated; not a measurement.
{"formula": "Ca2GaGe", "space_group": "P2_1/m", "property": "Bader charges", "method": {"name": "r²SCAN, with Bader's analysis of the density", "program": "our DFT code", "known_error": "In our tests on over 100 crystals, our DFT code's and VASP's mean charges of an element differed by 0.01 e in the median, and by about 0.3 e at most, in perchlorates, where our DFT code's match a calculation with all the electrons."}, "notes": ["A Bader charge is not an oxidation state: in a salt it's usually smaller, and in an alloy it also counts how the atoms share the space.", "Our own script averages the atoms' charges, and gives any maximum of the density on a bond between two like atoms of a non-metal or metalloid to those atoms.", "Electrons between the atoms, as in an electride, count as an atom's unless the density has a maximum there."], "caution": "The crystal's structure or ground state is in some doubt; see the notes after the results.", "structure": {"cell": {"a": 5.946, "b": 4.128, "c": 8.67, "beta": 107.35}, "sites": [["Ca", "2e", 0.2055, 0.25, 0.4277], ["Ca", "2e", 0.7129, 0.25, 0.9324], ["Ga", "2e", 0.6403, 0.25, 0.2852], ["Ge", "2e", 0.1487, 0.25, 0.7849]], "relaxed_in": "r²SCAN", "starting_structure": "a calculated one from the Alexandria database"}, "values": {"mean_charges_e": {"Ca": 1.36, "Ga": -1.11, "Ge": -1.6}, "mean_basin_volumes_Å3": {"Ca": 15.6, "Ga": 33.6, "Ge": 36.7}}, "ground_state": {"method": "r²SCAN", "program": "our DFT code", "energy_above_hull_meV_per_atom": 12, "magnetic_order": "none"}, "notes_on_the_results": {"notes": ["The remaining notes are on the crystal's structure and ground state.", "The crystal lies 12 meV per atom above another structure of this formula, one built by analogy with a form of Ca₂GaSi, in space group Amm2."]}, "run_times": {"this_property": ["Our DFT code, r²SCAN single point with Bader charges (8 atoms, 420 k-points): 12 s on 16 vCPUs (AMD EPYC)."]}}